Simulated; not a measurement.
{"formula": "LaMgAg4Zn2", "space_group": "R-3m", "property": "electric field gradients and quadrupole couplings", "method": {"name": "r²SCAN", "program": "dft", "known_error": "In our tests on 74 crystals, 83 quadrupole couplings of various elements lay typically 10% from the measured ones, and within 25% four times in five, though small ones can be far off."}, "notes": ["The gradients are for atoms at rest. Vzz is the tensor's principal value of largest size. A coupling is the size of eQVzz/h, for the isotope's tabulated quadrupole moment Q (Stone, IAEA, INDC(NDS)-0833, 2021). A site's number counts its element's sites in the structure's order."], "caution": "Some of these results are doubtful; see the notes after them.", "structure": {"cell": {"a": 4.509, "c": 27.033}, "sites": [["La", "3a", 0, 0, 0], ["Mg", "3b", 0, 0, 0.5], ["Ag", "6c", 0, 0, 0.1282], ["Ag", "6c", 0, 0, 0.4017], ["Zn", "6c", 0, 0, 0.2395]], "relaxed_in": "r²SCAN", "starting_structure": "a calculated one from the Alexandria database"}, "values": {"sites": {"La": {"Vzz_1e21_V_per_m2": -3.83, "asymmetry": 0.0, "Vzz_axis": "along c (towards a neighbouring Ag)", "isotope": "139La", "quadrupole_coupling_size_MHz": 19.1, "highest_NQR_line_MHz": 4.09}, "Mg": {"Vzz_1e21_V_per_m2": 0.21, "asymmetry": 0.0, "isotope": "25Mg", "quadrupole_coupling_size_MHz": 0.991, "highest_NQR_line_MHz": 0.297}, "Ag1": {"Vzz_1e21_V_per_m2": 1.42, "asymmetry": 0.0}, "Ag2": {"Vzz_1e21_V_per_m2": 6.0, "asymmetry": 0.0}, "Zn": {"Vzz_1e21_V_per_m2": 3.34, "asymmetry": 0.0, "isotope": "67Zn", "quadrupole_coupling_size_MHz": 9.87, "highest_NQR_line_MHz": 2.96}}}, "ground_state": {"method": "r²SCAN", "program": "dft", "energy_above_hull_meV_per_atom": 99, "magnetic_order": "none"}, "notes_on_the_results": {"notes": ["At Mg, Ag1, Ag2 and Zn, a coarser mesh of k-points may change the gradient by up to a quarter, or by 0.04 × 10²¹ V/m² where it is small."]}, "run_times": {"this_property": ["r²SCAN single point with electric field gradients, 2 runs (8 atoms): 8 s (1,372 k-points) and 14 s (2,700 k-points) on 16 vCPUs (AMD EPYC)."]}}